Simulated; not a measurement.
{"formula": "Ti2Cr4Ga3C3", "space_group": "C2/c", "property": "altermagnetism and spin splitting", "method": {"name": "r²SCAN", "program": "dft", "known_error": "Its classing of a given order agreed with a second analysis for all 137 antiferromagnets in our tests, so it is as sure as the calculated order and structure."}, "notes": ["The remaining notes are on the crystal's structure and ground state.", "r²SCAN puts the magnetic metals Cr, Fe and Co too low in energy beside many of their compounds, so one that has been made can seem unstable, most of all where that element is among its competing phases.", "r²SCAN can give a metal moments that are too large, or that the real one lacks, and can choose the wrong order."], "structure": {"cell": {"a": 8.88, "b": 5.127, "c": 13.006, "beta": 103.25}, "sites": [["Ti", "8f", 0.0493, 0.0821, 0.903], ["Cr", "8f", 0.1103, 0.4144, 0.0806], ["Cr", "8f", 0.2241, 0.4175, 0.4194], ["Ga", "4e", 0, 0.5297, 0.25], ["Ga", "8f", 0.1935, 0.1091, 0.2502], ["C", "4c", 0.25, 0.25, 0], ["C", "8f", 0.0837, 0.2513, 0.4999]], "relaxed_in": "r²SCAN", "starting_structure": "a calculated one from the Open Quantum Materials Database"}, "values": {"is_altermagnet": false, "largest_spin_moment_within_a_sphere_μB": 1.5, "best_other_order_less_best_altermagnet_meV_per_magnetic_atom": -125}, "ground_state": {"method": "r²SCAN", "program": "dft", "energy_above_hull_meV_per_atom": 6, "magnetic_order": "antiferromagnetic"}, "notes_on_the_results": {"notes": ["In the calculated order, spins are opposed in all of the Cr2–Cr2 pairs at 2.67 Å and in all of the Cr1–Cr1 pairs at 2.67 Å. An element's sites are numbered as they come in the structure. The real crystal's pattern can be another.", "It isn't an altermagnet, since an inversion takes one spin's atoms to the other's, which makes the two spins' bands the same at every k-point. Of the orders that were searched, the best altermagnet lies 125 meV per Cr higher. That compares the best order of each sort on the structure and k-points of the search's rougher runs, and so leaves out what each gains by relaxing."]}}